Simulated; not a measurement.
{"title": "2 As (top layer) → As₂(g) + a dimer vacancy, at the two atoms of one dimer (bare As and bare As) on AlAs(001)-β2(2×4)", "sort": "desorption of a group V dimer", "process": "epitaxy on AlAs from the vapour, or its doping, pretreatment or contamination", "equation": "2 As (top layer) → As₂(g) + a dimer vacancy", "surface": "AlAs(001)-β2(2×4): two As dimers on top and one in a trench. It is clean. The site is the two atoms of one dimer (As and As), which are bare. That dimer is a top one.", "series": [{"series": "desorption of a group V dimer, as the crystal changes (reaction: 2 As (top layer) → As₂(g) + a dimer vacancy; face: (001)-β2(2×4); cover of the other sites: none; at the two atoms of one dimer (bare As and bare As))", "what_changes": "the crystal", "here": "AlAs"}, {"series": "desorption of a group V dimer, as the face changes (reaction: 2 As (top layer) → As₂(g) + a dimer vacancy; crystal: AlAs; cover of the other sites: none; at the two atoms of one dimer (bare As and bare As))", "what_changes": "the face", "here": "(001)-β2(2×4)"}], "method": {"slab": "The slab has 7 atomic layers, and was built at the bulk's r²SCAN+rVV10 lattice constants. Its lowest two layers are held, as is the underside's ending of H on three dangling bonds in four. The top's reconstruction and cover were chosen, and weren't tested against others. For this record DFT relaxed all but the 56 held atoms of the slab's 124 (Al₄₄As₅₆H₂₄), in a periodic cell of 16.02 by 16.02 Å at 90° (2.57 nm²) that is 25 Å high.", "dft": "Plane-wave PAW DFT in our DFT code, with a cutoff of 510 eV (around which the plane waves fade out), the single k-point (0.25, 0.25), Gaussian smearing of 0.02 eV and a dipole correction. Each gas is one molecule in a box, at the same cutoff. Structures were converged on r²SCAN+rVV10's own forces, to 0.03 eV/Å unless a doubt says otherwise, by our optimiser, in which a learned potential only chooses the next point. Each energy is then a single point with a search for lower electronic states, magnetic ones included. The values in HSE06-D3(BJ), rev-vdW-DF2, RPBE and ωB97M-V are such single points on r²SCAN+rVV10's structures, and not those methods' own minima or saddles. RPBE has no dispersion term, so can put a state that dispersion binds, as it does a large adsorbed molecule, far too high.", "search": "Paths were searched with the potential PET-MAD (PET-MAD-S 1.6, learned from r²SCAN without spin), with D3(BJ) added. From 1 choice of reacting atoms it relaxed 283 poses with the bonds half made, tried to climb from 3 of them to saddles, and drove the bonds from 30 other starts, and found 12 paths, repeats included. 3 of the lowest paths were then tried in DFT. A path, or another reaction altogether, may exist.", "zero_point_terms": "They are harmonic, from the vibrations of 14 atoms at and around the reacting bonds, with all the others held. Each is for r²SCAN+rVV10's own states, and needn't suit a method whose value is between others.", "warnings": "The optimiser's points go through the program's interface for dynamics, which can warn of a trajectory's energy whenever the search jumps to an unrelated structure. A real change of electronic state at a given structure shows against its single point, and is then listed as a doubt."}, "known_errors": ["This sort of step hasn't been checked against measurements. Where 17 of our saddles' energies from the gas were set against experiments, mostly for small molecules on silicon and metals, r²SCAN+rVV10 was off by 0.38 eV on average (70% of their mean size), and too low in 16. On the same structures the error was 0.30 eV (55%) in rev-vdW-DF2, 0.28 eV (51%) in RPBE.", "In 94 random steps of this kind, a second search with two to four times the tries found a path more than 0.1 eV lower, or one with no barrier, in 6, where barriers averaged 1.0 eV. Six slower ones hadn't ended, and neither search can find a mechanism that wasn't among its routes.", "On our structures, mostly of non-metals, VASP's single points repeated 133 of r²SCAN+rVV10's barriers to 0.008 eV on average (1% of their mean size), and 159 reaction energies to 0.012 eV (1%). A finer k-mesh moved such values by under 0.01 eV on average (under 1%), and by 0.17 eV at most.", "Energies are electronic ones, extrapolated to no smearing, with no zero-point, thermal or entropy terms and no spin–orbit coupling. They hold for this slab and coverage, and the slab's size wasn't varied for this case."], "doubts": ["The two atoms are the first to leave a perfect layer, and leave a vacancy in it. So these values needn't be those that are measured as a whole layer desorbs."], "reacting_bonds": {"where_the_product's_search_began": "the two atoms leave together", "bonds_to_break": ["As4–Al13", "As4–Al14", "As6–Al17", "As6–Al16"]}, "outcome": "No path for this step was found, so the barrier is unknown. One search ended thus: “The search hadn't ended after 540 DFT calculations.” The product is the lowest that a separate search with the potential found, relaxed by DFT.", "values": [{"quantity": "barrier", "definition": "No path was found.", "eV": null}, {"quantity": "reaction energy", "definition": "The energy of the products apart less that of the surface before the step. It's negative where the step releases energy. The surface after is the lowest of 2 relaxed forms.", "eV": {"r²SCAN+rVV10": 4.27, "HSE06-D3(BJ)": 4.58, "rev-vdW-DF2": 3.74, "RPBE": 3.13, "ωB97M-V": 4.26}, "agreement": "The slab's 4 methods with dispersion agree on the sign, and span 0.84 eV, or 20% of r²SCAN+rVV10's value. RPBE, without dispersion, has the same sign as r²SCAN+rVV10.", "zero_point_term_to_add_eV": {"r²SCAN+rVV10": -0.05}}], "states": {"about": "All of these are r²SCAN+rVV10's, unless a key names another method. An atom's number is its place in the cell, and a bonded neighbour is any atom within about 1.3 times the sum of the covalent radii, which at a saddle can be a mere contact. Energies count from the surface before the step, with any arriving gas far away. Bader's charges are left out where their basins were doubtful, and on a slab with covalent bonds between like atoms, where their signs can mislead. Löwdin's are on another scale, and are too positive by the electrons that their orbitals miss, as their mean shows. A slab's gap and edges are those of the whole thin slab at its k-points, surface states and underside included, so they aren't the material's own. Those points omit Γ, so they can overstate even the slab's gap, and serve only to compare states. Where a molecule has no bound empty level, its LUMO is a state of its box. The dipole is the whole cell's, and is positive where its positive end is on top.", "in_order": [{"state": "the surface before the step", "is": "a minimum", "energy_eV": 0.0, "lengths_Å": {"As4–Al13": 2.52, "As4–Al14": 2.39, "As6–Al17": 2.39, "As6–Al16": 2.52}, "bonded_neighbours_Å": {"As4": "Al14 2.39, Al13 2.52, As6 2.52", "As6": "Al17 2.39, Al16 2.52, As4 2.52", "Al13": "As30 2.44, As3 2.51, As4 2.52, As26 2.56", "Al14": "As4 2.39, As31 2.41, As27 2.46", "Al16": "As30 2.44, As5 2.52, As6 2.52, As34 2.56", "Al17": "As6 2.39, As31 2.41, As35 2.46"}, "loewdin_charges_e": {"As4": -0.16, "As6": -0.15, "Al13": 0.31, "Al14": 0.46, "Al16": 0.31, "Al17": 0.47, "mean of all atoms": 0.03}, "gap_eV": {"r²SCAN+rVV10": 1.57, "HSE06-D3(BJ)": 1.97}, "band_edges_from_the_vacuum_eV": {"r²SCAN+rVV10": {"highest_filled": -5.38, "lowest_empty": -3.8}, "HSE06-D3(BJ)": {"highest_filled": -5.62, "lowest_empty": -3.65}}, "dipole_e_Å": -0.79}, {"state": "the surface after the step", "is": "a minimum", "bonded_neighbours_Å": {"Al13": "As30 2.45, As26 2.52, As3 2.52, Al14 2.65", "Al14": "As31 2.47, As27 2.49, Al13 2.65", "Al16": "As30 2.45, As5 2.52, As34 2.52, Al17 2.64", "Al17": "As31 2.47, As35 2.49, Al16 2.64"}, "loewdin_charges_e": {"Al13": 0.19, "Al14": 0.35, "Al16": 0.19, "Al17": 0.35, "mean of all atoms": 0.03}, "gap_eV": {"r²SCAN+rVV10": 1.41, "HSE06-D3(BJ)": 1.81}, "band_edges_from_the_vacuum_eV": {"r²SCAN+rVV10": {"highest_filled": -5.19, "lowest_empty": -3.78}, "HSE06-D3(BJ)": {"highest_filled": -5.42, "lowest_empty": -3.61}}, "dipole_e_Å": -0.55, "other_bonds_since_the_reactants": "Al13–Al14 and Al16–Al17 formed"}, {"state": "the leaving gas", "is": "a molecule of As₂", "bonded_neighbours_Å": {"As4": "As6 2.09", "As6": "As4 2.09"}, "loewdin_charges_e": {"As4": 0.06, "As6": 0.06, "mean of all atoms": 0.06}, "homo_lumo_gap_eV": {"r²SCAN+rVV10": 3.47, "HSE06-D3(BJ)": 4.04}}]}, "structures": {"about": "Positions in Å of the reacting groups and the atoms that hold them, with the vacuum along +z. The slab is periodic in its plane, so two bonded atoms may be printed a cell apart. The minima and saddles are r²SCAN+rVV10's.", "the surface before the step": "As3 4.11 6.75 15.62; As4 8.04 6.74 15.63; As5 4.12 9.27 15.63; As6 8.03 9.26 15.64; Al13 6.08 6.23 14.14; Al14 9.45 6.16 13.79; Al16 6.08 9.78 14.14; Al17 9.45 9.86 13.81; As26 6.06 4.00 12.88; As27 10.09 3.99 12.80; As30 6.09 8.01 12.47; As31 10.17 8.02 12.44; As34 6.06 12.01 12.88; As35 10.09 12.01 12.80", "the surface after the step": "As3 4.48 6.74 15.57; As5 4.48 9.27 15.58; Al13 6.31 6.12 13.96; Al14 8.95 6.05 13.70; Al16 6.31 9.90 13.97; Al17 8.94 9.97 13.72; As26 6.04 3.92 12.77; As27 10.08 4.01 12.81; As30 6.14 8.01 12.41; As31 10.05 8.02 12.70; As34 6.03 12.09 12.77; As35 10.08 11.99 12.81"}, "run_times": ["relaxations with the learned potential PET-MAD and D3(BJ) (124 atoms): 26 s on 8 vCPUs (AMD EPYC).", "search for the step's paths with the learned potential PET-MAD and D3(BJ), 2 runs (124 atoms): 2,480 to 3,748 s each on 16 vCPUs (Intel Xeon).", "r²SCAN+rVV10 relaxation in our DFT code, with the learned potential PET-MAD choosing the steps, 3 runs (122 to 124 atoms): 65 to 180 s each on 16 vCPUs (AMD EPYC).", "r²SCAN+rVV10 single point in our DFT code, with a search for lower electronic states, 4 runs (122 to 124 atoms): 179 to 392 s each on 16 vCPUs (AMD EPYC).", "r²SCAN+rVV10 search for saddles and their ends in our DFT code, with the learned potential PET-MAD choosing the steps, 2 runs (124 atoms): 21,177 to 23,968 s each on 16 vCPUs (AMD EPYC).", "search for the lowest product with the learned potential PET-MAD and D3(BJ) (124 atoms): 78 s on 16 vCPUs (Intel Xeon).", "r²SCAN+rVV10 relaxation of a molecule in our DFT code, with the learned potential PET-MAD choosing the steps (2 atoms): 24 s on 8 vCPUs (AMD EPYC).", "r²SCAN+rVV10 single point of a molecule in our DFT code, with a search for lower electronic states (2 atoms): 52 s on 8 vCPUs (AMD EPYC).", "rev-vdW-DF2 single point of a molecule in our DFT code, with a search for lower electronic states (2 atoms): 15 s on 8 vCPUs (AMD EPYC).", "RPBE single point of a molecule in our DFT code, with a search for lower electronic states (2 atoms): 16 s on 8 vCPUs (AMD EPYC).", "HSE06-D3(BJ) single point of a molecule in our DFT code, with a search for lower electronic states (2 atoms): 19 s on 8 vCPUs (AMD EPYC).", "ωB97M-V single point of a molecule in our DFT code, with a search for lower electronic states (2 atoms): 59 s on 8 vCPUs (AMD EPYC).", "rev-vdW-DF2 single point in our DFT code, with a search for lower electronic states, 2 runs (122 to 124 atoms): 111 to 149 s each on 16 vCPUs (AMD EPYC).", "RPBE single point in our DFT code, with a search for lower electronic states, 2 runs (122 to 124 atoms): 129 to 135 s each on 16 vCPUs (AMD EPYC).", "HSE06-D3(BJ) single point in our DFT code, with a search for lower electronic states, 2 runs (122 to 124 atoms): 29 to 32 s each on one H200.", "ωB97M-V single point in our DFT code, with a search for lower electronic states, 2 runs (122 to 124 atoms): 77 to 88 s each on one H200.", "r²SCAN+rVV10 force constants by finite differences in our DFT code, 2 runs (122 to 124 atoms): 2,253 to 2,351 s each on 16 vCPUs (AMD EPYC, Intel Xeon).", "r²SCAN+rVV10 force constants by finite differences in our DFT code (2 atoms): 33 s on 8 vCPUs (AMD EPYC)."]}